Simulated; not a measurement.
{"formula": "In3SnO6", "space_group": "R-3", "property": "relaxed structure and formation energy", "method": {"name": "r²SCAN", "program": "dft", "known_error": "On oxides and halides in our tests, it missed measured formation enthalpies by 0.07 eV per atom and volumes by 1% on average. Its competing phases and elements may have used any of our builds. Put on one zero, their energies agreed within 0.13 meV per atom in nine of ten, but about one magnetic run in fifty ended in another state."}, "notes": ["A learned potential took the relaxation's first steps, and DFT finished it. No distortion of lower symmetry was looked for, except any that an order of spins or orbitals brings, so the crystal may be unstable against one.", "The values with spin–orbit coupling rest on a further run, with no atom moved. All the others leave it out.", "The hull is built from a list of measured and predicted phases of these elements, in the same method. Most of those were relaxed by a learned potential and then loosely by DFT, which in a few left the potential's cell as it was.", "The states at the Fermi level are averaged over about 0.1 eV.", "A label such as Sn1 counts that element's sites, in the structure's order.", "Our list of phases has no other structure of this formula, so none was compared."], "values": {"formation_energy_eV_per_atom": -1.702, "energy_above_hull_meV_per_atom": 107, "cohesive_energy_eV_per_atom": 4.45, "band_gap_eV": 0.0, "states_at_fermi_level_per_eV_per_atom": 0.09, "unenhanced_sommerfeld_coefficient_mJ_per_K2_per_mol_of_atoms": 0.2, "density_g_per_cm3": 6.88, "volume_Å3_per_atom": 13.5, "magnetic_order": "none", "formation_energy_with_spin_orbit_eV_per_atom": -1.697, "band_gap_with_spin_orbit_eV": 0.0, "states_at_fermi_level_with_spin_orbit_per_eV_per_atom": 0.09, "dimensions_of_bonding": 3, "is_polar": false, "nearest_neighbours_Å": {"Sn–O": 2.09, "In–O": 2.17}, "neighbours": {"In": "6 O at 2.17 to 2.35 Å", "Sn1": "6 O at 2.09 Å [SnO₆ octahedron, angles 83 to 97°]", "Sn2": "6 O at 2.11 Å [SnO₆ octahedron, angles 83 to 97°]", "O1": "1 Sn at 2.09 Å and 3 In (1 at 2.19, 1 at 2.24 and 1 at 2.27 Å)", "O2": "1 Sn at 2.11 Å and 3 In (1 at 2.17, 1 at 2.26 and 1 at 2.35 Å)"}, "shortest_distances_of_other_pairs_Å": {"In–Sn": 3.26, "In–In": 3.37}, "lowest_mixture_of_other_formulas": [{"formula": "In2O3", "space_group": "Ia-3", "share_of_atoms": 0.75, "formation_energy_eV_per_atom": -1.851, "structure_is_from": "the Materials Project"}, {"formula": "SnO2", "space_group": "P4_2/mnm", "share_of_atoms": 0.225, "formation_energy_eV_per_atom": -1.869, "structure_is_from": "the Materials Project"}, {"formula": "Sn", "share_of_atoms": 0.025}], "energy_above_that_mixture_meV_per_atom": 107}, "structure": {"cell": {"a": 9.21, "c": 11.027}, "sites": [["In", "18f", 0.0396, 0.2645, 0.2116], ["Sn", "3a", 0, 0, 0], ["Sn", "3b", 0, 0, 0.5], ["O", "18f", 0.0256, 0.1854, 0.8778], ["O", "18f", 0.0274, 0.2102, 0.404]], "relaxed_in": "r²SCAN", "before_relaxation": {"source": "a calculated one from the Alexandria database", "space_group": "R-3", "cell": {"a": 9.335, "c": 11.205}, "sites": [["In", "18f", 0.0398, 0.2642, 0.2118], ["Sn", "3a", 0, 0, 0], ["Sn", "3b", 0, 0, 0.5], ["O", "18f", 0.026, 0.1857, 0.8772], ["O", "18f", 0.0284, 0.2112, 0.4041]]}}, "notes_on_the_results": {"notes": ["Through its 6 O, In shares edges with 4 In and 2 Sn, and corners with 4 In (In–O–In 122 to 123°) and 2 Sn. Through its 6 O, each Sn shares edges with 6 In, and corners with 6 In.", "The formation energy is relative to tetragonal In, grey Sn and O₂ molecules.", "No moments survive from a start with parallel spins.", "Its electrons could fill whole bands, but these overlap the next by at least 1.24 eV."]}, "run_times": {"relaxation_and_ground_state": ["The learned potential PET-MAD, first guess at the structure, which DFT may not use (20 atoms): 15 s on 4 vCPUs (AMD EPYC).", "r²SCAN single point, 2 runs (20 atoms): 9 s (81 k-points, light settings) and 17 s (54 k-points, spin-polarised) on 4 vCPUs (AMD EPYC).", "r²SCAN single point, 2 runs (20 atoms): 6 s (81 k-points, spin-polarised, light settings) and 12 s (432 k-points) on 16 vCPUs (AMD EPYC).", "r²SCAN relaxation (20 atoms, 128 k-points, 6 steps): 9 s on 16 vCPUs (AMD EPYC).", "r²SCAN single point with band energies (20 atoms, 196 k-points, bands at 148 k-points): 16 s on 16 vCPUs (AMD EPYC).", "r²SCAN single point with density of states (20 atoms, 81 k-points, 648-point k-mesh for the density of states): 12 s on 16 vCPUs (AMD EPYC).", "r²SCAN+SOC single point with density of states (20 atoms, 81 k-points, 648-point k-mesh for the density of states): 37 s on 16 vCPUs (AMD EPYC).", "Together these used 27 vCPU-minutes."]}}